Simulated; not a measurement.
{"what": "The least recoil energy that knocks Au off a surface, as in sputtering and in the ion step of plasma atomic layer etching", "surface": "bare Au(111)", "kick": "It's given to the Au atom, along the outward normal.", "series": "Other records change the material, its ending, the modifier, its coverage, the kicked atoms or the angle.", "method": "Born–Oppenheimer molecular dynamics in plane-wave PAW DFT, with r²SCAN in VASP, a cutoff of 400 eV and no dipole correction. It has a shifted 2×2 mesh, Gaussian smearing of 0.2 eV, whose free energy it follows, and the PAW file Au.", "search": "The kicked atoms are given one common velocity, and the rest start still, at 0 K. Velocity Verlet moves them on VASP's forces, with no thermostat and a time step that keeps each move under about 0.1 Å. As bonds stretch, the electrons are solved again from spin-polarised starts, and a lower state is taken. A trial near the threshold then goes back to about where that state became the lower. The energy that it still gains is added to the outward motion of the kicked atoms and their ligands. A trial ends once the leading atom has turned back, or has come clear, with whatever it carries, by 2.5 Å more than the covalent radii's sum and at least 4 Å, or by 0.8 Å less once it's over the whole slab and pulled by under 0.2 eV/Å. One that does neither in 1.6 ps or 700 steps, or that nears the slab's next image, counts as not leaving. One that is clear counts as leaving if it has energy to spare. That is its kinetic energy along the normal, less the binding that remains and the numerical drift of the total energy, of which a hot molecule, or one with atoms that weren't kicked, is charged only its rise's share. The binding comes from the slab and the fragment calculated apart, each neutral and as it stands. Kicks are tried until one that takes it off and one that doesn't lie within 6%. That assumes that a stronger kick never does less, which can fail where the atom runs into others or can take them with it. Where that seemed likely, a weaker kick was tried too.", "limits": "This is one site and one direction, and counts only the first flight. What leaves is taken to be neutral, and the electrons stay in their lowest state that was found. Their total spin is free to change, which a real flight may be too quick for, and would then cost more. There are no vibrations, which would spread the threshold, and no spin–orbit coupling, which would lower it for a heavy open-shell atom. It isn't the ion energy at which sputtering begins, since an ion passes on only part of its energy, and that has to be turned outwards.", "check_against_measurements": "Three thresholds in r²SCAN were checked against electron-beam damage. A threshold's largest part is the energy to free an atom, which was checked by 24 elements' cohesive energies, without zero-point or spin–orbit terms. In r²SCAN those are a mean of 0.36 eV (6%) off, and the differences between elements 0.51 eV (25%), of which 94% have the right sign. The three thresholds meet the marks that were set beforehand, but those differences miss theirs, of 20%, so a comparison between elemental solids is rough. Au's own cohesive energy is 3.42 eV, 10.3% under the measured one (Kittel, 2005).", "slab": "Au₆₀, over 87 Å². The slab was cut from the bulk crystal, with 5 atomic layers. The lowest 2 are held at the bulk's places. Its lattice is r²SCAN+rVV10's, from our DFT code. Its free atoms were relaxed in r²SCAN in VASP, to a largest force of 0.03 eV/Å. The relaxation was local, and in this one cell, so it can miss a reconstruction of the real face.", "threshold_in_r²SCAN": {"eV": 4.4, "between_eV": [4.348, 4.587], "found": "where the spare energy vanishes, by interpolation", "the_Au_leaves_just_above_it_as": "Au", "ratio_to_the_frozen_removal_energy": 1.06}, "the_kicked_atoms": {"about": "In r²SCAN, before the kick. Bonds are judged by distance, up to 1.25 times the covalent radii's sum, but none is counted between a compound's cations, and only one for an H on a non-metal. Bader's charges scatter by about 0.1 e between like atoms.", "kicked_mass_Da": 197.0, "depth_of_the_Au_under_the_highest_atom_Å": 0.0, "bonds_to_the_rest_Å": {"Au–Au": [2.9, 2.9, 2.9, 2.9, 2.9, 2.9, 2.94, 2.96, 2.96]}, "Bader_charges_e": {"the_kicked_Au": -0.03, "mean_of_the_atoms_that_hold_it": {"Au": -0.01}}}, "frozen_removal_energy": {"about": "The energy to take the kicked atoms far away with every atom frozen, theirs and the slab's, as single points on the r²SCAN structure. The slab and the free atoms are each neutral, and each the lowest that a few starting spins led to. The other methods start from r²SCAN's electronic states, and only rVV10 has long-range dispersion. Nothing relaxes, so it's more than a desorption energy.", "eV": {"r²SCAN": 4.15, "r²SCAN+rVV10": 4.55, "PBEsol": 4.6, "RPBE": 2.88}, "the_methods": "agree that it costs energy", "spread_eV": 1.72, "spread_%_of_r²SCAN's": 41.5, "moments_in_r²SCAN_μB": {"free Au": 1, "the slab that is left": 0.0}}, "trials_in_r²SCAN": [{"kick_eV": 4.348, "outcome": "Au comes clear, but would fall back", "after_fs": 424, "steps_calculated": 111, "highest_rise_Å": 4.08, "kinetic_energy_along_the_normal_eV": 0.08, "binding_that_remains_eV": 0.13, "spare_eV": -0.05, "gained_by_changes_of_spin_state_eV": 0.04, "drift_of_the_total_energy_%_of_the_kick": -0.1}, {"kick_eV": 4.587, "outcome": "Au leaves", "after_fs": 330, "steps_calculated": 66, "highest_rise_Å": 4.01, "kinetic_energy_along_the_normal_eV": 0.33, "binding_that_remains_eV": 0.16, "spare_eV": 0.18, "gained_by_changes_of_spin_state_eV": 0.04, "drift_of_the_total_energy_%_of_the_kick": -0.5}, {"kick_eV": 6.109, "outcome": "Au leaves", "after_fs": 216, "steps_calculated": 47, "highest_rise_Å": 4.0, "kinetic_energy_along_the_normal_eV": 1.93, "binding_that_remains_eV": 0.17, "spare_eV": 1.77, "gained_by_changes_of_spin_state_eV": 0.1, "drift_of_the_total_energy_%_of_the_kick": -0.1}], "the_slowest_flight_that_left": {"about": "In r²SCAN, after the kick of 4.587 eV. The rise, the kinetic energy and the pull are along the normal, for the centre of mass of the kicked atoms with any ligands that hung on them, less any that have broken away. Their moment is that within the PAW spheres, which hold only part of it.", "columns": ["fs", "rise_Å", "kinetic_energy_eV", "the_cell's_potential_energy_eV", "pull_back_eV_per_Å", "moment_μB"], "rows": [[24.65, 0.52, 4.36, 0.23, 0.78, 0.0], [51.46, 1.05, 3.79, 0.76, 1.28, 0.0], [75.64, 1.5, 3.14, 1.38, 1.58, 0.0], [108.41, 2.03, 2.28, 2.2, 1.65, 0.0], [144.41, 2.52, 1.53, 2.94, 1.41, 0.0], [192.41, 3.04, 0.9, 3.6, 1.05, 0.0], [252.41, 3.52, 0.52, 3.96, 0.54, 0.32], [330.41, 4.01, 0.33, 4.08, 0.19, 0.38]], "hardest_pull_eV_per_Å": 1.69, "at_a_rise_of_Å": 1.77, "as_Au_comes_clear": {"angle_from_the_normal_deg": 2, "kinetic_energy_of_its_sideways_motion_eV": 0.0, "kinetic_energy_of_the_slab_eV": 0.16, "largest_move_of_an_atom_of_the_slab_Å": 0.16}}, "least_energy_of_a_particle_that_could_give_the_kick": {"about": "By the kinematics of one elastic head-on collision, from the r²SCAN threshold. They hold only for one direct hit from behind the atom, as by an electron that has crossed a thin foil, and aren't thresholds for a plasma's ions.", "an_ion_eV": {"He": 56.3, "Ne": 13.0, "Ar": 7.84, "Kr": 5.25, "Xe": 4.58}, "an_electron_keV": 304.0}, "tests_of_the_method": {"The frozen removal energy in r²SCAN on a shifted 4×4 mesh": {"eV": 4.25, "difference_eV": 0.1, "difference_%": 2.5}}, "structure": {"about": "In Å, with atoms counted from 0.", "cell": [[10.044, 0.0, 0.0], [-5.022, 8.698, 0.0], [0.0, 0.0, 23.5]], "symbols": ["Au", "Au", "Au", "Au", "Au", "Au", "Au", "Au", "Au", "Au", "Au", "Au", "Au", "Au", "Au", "Au", "Au", "Au", "Au", "Au", "Au", "Au", "Au", "Au", "Au", "Au", "Au", "Au", "Au", "Au", "Au", "Au", "Au", "Au", "Au", "Au", "Au", "Au", "Au", "Au", "Au", "Au", "Au", "Au", "Au", "Au", "Au", "Au", "Au", "Au", "Au", "Au", "Au", "Au", "Au", "Au", "Au", "Au", "Au", "Au"], "positions": [[-1.674, 2.899, 2.0], [-1.674, 5.799, 2.0], [-4.185, 7.248, 2.0], [0.837, 1.45, 2.0], [0.837, 4.349, 2.0], [3.348, 0.0, 2.0], [3.348, 2.899, 2.0], [3.348, 5.799, 2.0], [0.837, 7.248, 2.0], [5.859, 1.45, 2.0], [5.859, 4.349, 2.0], [8.37, 0.0, 2.0], [-0.837, 1.45, 4.367], [-0.837, 4.349, 4.367], [-3.348, 5.799, 4.367], [1.674, 0.0, 4.367], [1.674, 2.899, 4.367], [-0.837, 7.248, 4.367], [4.185, 1.45, 4.367], [4.185, 4.349, 4.367], [1.674, 5.799, 4.367], [6.696, 0.0, 4.367], [6.696, 2.899, 4.367], [4.185, 7.248, 4.367], [0.0, 0.0, 6.753], [0.0, 2.899, 6.75], [-2.511, 4.349, 6.753], [-2.511, 7.248, 6.75], [2.511, 1.449, 6.75], [0.0, 5.799, 6.75], [5.022, 0.0, 6.753], [5.022, 2.899, 6.75], [2.511, 4.349, 6.753], [2.511, 7.248, 6.75], [7.533, 1.449, 6.75], [5.022, 5.799, 6.75], [-4.187, 7.242, 9.139], [0.834, 1.445, 9.139], [-1.676, 2.893, 9.139], [-1.677, 5.794, 9.139], [3.343, -0.005, 9.139], [0.832, 4.344, 9.139], [0.835, 7.242, 9.139], [5.856, 1.445, 9.139], [3.346, 2.893, 9.139], [3.345, 5.794, 9.139], [8.365, -0.005, 9.139], [5.854, 4.344, 9.139], [-3.357, 5.781, 11.57], [1.664, -0.017, 11.57], [-0.846, 1.432, 11.57], [-0.847, 4.332, 11.57], [-0.846, 7.232, 11.569], [1.664, 2.883, 11.569], [1.664, 5.781, 11.57], [6.686, -0.017, 11.57], [4.175, 1.432, 11.57], [4.175, 4.332, 11.57], [4.175, 7.232, 11.569], [6.686, 2.883, 11.569]], "held_atoms": [0, 1, 2, 3, 4, 5, 6, 7, 8, 9, 10, 11, 12, 13, 14, 15, 16, 17, 18, 19, 20, 21, 22, 23], "kicked_atoms": [48], "direction_of_the_kick": [0, 0, 1], "moves_of_over_0.2_Å_by_the_end_of_the_trial_at_4.587_eV": {"Au 48": [0.01, 0.03, 4.01]}}, "run_times": ["r²SCAN relaxation in VASP (60 atoms): 1,103 s on 32 vCPUs (AMD EPYC).", "single point in VASP (r²SCAN), 7 runs (59 to 60 atoms): 176 to 2,342 s each on 32 vCPUs (AMD EPYC).", "single points of a free atom or molecule in VASP, in several spin states (r²SCAN) (1 atoms): 188 s on 16 vCPUs (AMD EPYC).", "a leg of a r²SCAN trajectory in VASP, 8 runs (60 atoms): 2,240 to 10,696 s each on 32 vCPUs (AMD EPYC, Intel Xeon).", "single points in VASP (r²SCAN, r²SCAN+rVV10, PBEsol, RPBE), 2 runs (59 to 60 atoms): 305 to 420 s each on 32 vCPUs (AMD EPYC, Intel Xeon).", "single points of a free atom or molecule in VASP, in several spin states (r²SCAN, r²SCAN+rVV10, PBEsol, RPBE) (1 atoms): 229 s on 16 vCPUs (AMD EPYC).", "r²SCAN single point in VASP, with Bader's charges by critic2 (60 atoms): 216 s on 32 vCPUs (AMD EPYC)."]}